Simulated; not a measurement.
{"formula": "SrNpAs2", "space_group": "R-3m", "property": "electric field gradients and quadrupole couplings", "method": {"name": "r²SCAN+rVV10", "program": "dft", "known_error": "In our tests on 74 crystals, none a known magnet or with a U, 83 quadrupole couplings lay typically 10% from the measured ones, but small ones can be far off, and in four salts with nearly degenerate d orbitals Fe's Mössbauer splittings were mostly 1.6 to 3 times too large."}, "notes": ["The gradients are for atoms at rest. Vzz is the tensor's principal value of largest size. A coupling is the size of eQVzz/h, for the isotope's tabulated quadrupole moment Q (Stone, IAEA, INDC(NDS)-0833, 2021).", "Spin–orbit coupling is left out, which can move the gradients at and beside Np. In our tests it moved some heavy elements' by next to nothing, and Bi's in Bi₂Se₃ by over half.", "The gradients are those of the magnetic state, whose order, uneven filling of the orbitals or slight distortion can give a site a gradient or an asymmetry that the structure's symmetry forbids. Where it makes a site's atoms differ, the largest is given. An NQR line leaves out the hyperfine field of that order, which would split it.", "The remaining notes are on the crystal's structure and ground state.", "A partly filled 5f shell has several states in r²SCAN, and a calculation can end in one that is up to 0.1 eV per atom above the lowest, with another gap and another ranking of the magnetic orders. In our tests, r²SCAN's volumes for metals with moments on uranium, plutonium or americium ran from 6% too small to 15% too large.", "The ground state's moments on neptunium are the spins alone, without the orbital moments that spin–orbit coupling brings. The real moments on neptunium, and their order, may be quite different, and in many such metals they vanish.", "DFT can miss strong correlation in the 5f bands of neptunium, so the real states at the Fermi level may be quite different.", "r²SCAN+rVV10 can give a metal moments that are too large, or that the real one lacks, and can choose the wrong order."], "caution": "Some of these results are doubtful; see the notes after them.", "values": {"sites": {"Sr": {"Vzz_1e21_V_per_m2": -2.24, "asymmetry": 0.0, "isotope": "87Sr", "quadrupole_coupling_size_MHz": 16.5, "highest_NQR_line_MHz": 2.76}, "Np": {"Vzz_1e21_V_per_m2": null}, "As": {"Vzz_1e21_V_per_m2": -1.94, "asymmetry": 0.0, "Vzz_axis": "along c", "isotope": "75As", "quadrupole_coupling_size_MHz": 14.6, "highest_NQR_line_MHz": 7.3}}}, "structure": {"cell": {"a": 4.232, "c": 21.498}, "sites": [["Sr", "3a", 0, 0, 0], ["Np", "3b", 0, 0, 0.5], ["As", "6c", 0, 0, 0.24]], "relaxed_in": "r²SCAN+rVV10", "starting_structure": "a calculated one from the Open Quantum Materials Database"}, "ground_state": {"method": "r²SCAN+rVV10", "program": "dft", "energy_above_hull_meV_per_atom": 0, "magnetic_order": "antiferromagnetic", "kind_of_order_is_decided_in_this_method": false}, "notes_on_the_results": {"notes": ["In 10²¹ V/m², Vzz comes out as +5.76 (asymmetry 0.00) at Np. That isn't given as a value, since the f shell may be partly filled, and this calculation can't be relied on for which of its orbitals are filled.", "By Löwdin's projections, As's p orbital along the axis of Vzz holds 1.30 electrons, and the two across it 1.26 each on average. These counts move charge from anions to cations, so they compare only between sites with like neighbours, and to about 0.03 electron. In our tests an imbalance of under 0.2 electron followed the gradient poorly.", "At Sr, a coarser mesh of k-points may change the gradient by up to a quarter, or by 0.04 × 10²¹ V/m² where it is small.", "The remaining notes are on the crystal's structure and ground state.", "The magnetic order is undecided, since the lowest states are too close to rank with confidence.", "Spin–orbit coupling takes the ground state's density of states at the Fermi level from 0.32 to 0.59 per eV per atom. So large a change may come from a sharp peak, and is then unreliable."]}, "run_times": {"this_property": ["r²SCAN+rVV10 single point with electric field gradients, 2 runs (8 atoms, spin-polarised): 15 s (1,024 k-points) and 44 s (2,000 k-points) on 16 vCPUs.", "r²SCAN+rVV10 single point (8 atoms, 1,024 k-points, spin-polarised): 24 s on 16 vCPUs (AMD EPYC).", "Together these used 22 vCPU-minutes."]}}